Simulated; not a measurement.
{"formula": "Tl3AgNp2S6", "space_group": "C2/m", "property": "effective masses", "method": {"name": "r²SCAN+rVV10 without spin–orbit coupling or phonons, as the bare bands' conductivity masses, averaged over each edge's carriers at 300 K", "program": "The DFT code and BoltzTraP2 26.3.1", "known_error": "We have no test on magnets or on bands as narrow as its electrons', whose masses depend strongly on the functional, and whose real carriers often hop as small polarons."}, "notes": ["A carrier's mass is the harmonic mean over directions.", "The distance to the next band is the least at one k-point, among the states within 0.1 eV of the edge.", "The masses are averaged over magnetic domains.", "The moments are held in their order, which a real crystal may have lost at 300 K. Another order, even of nearly the same energy, can halve or double a heavy mass.", "In reality an actinide's 5f bands are much changed by spin–orbit coupling and by correlation, which are left out, so the figures for any edge that is made of them are only a rough guide.", "The remaining notes are on the crystal's structure and ground state.", "A partly filled 5f shell has several states in r²SCAN, and a calculation can end in one that is up to 0.1 eV per atom above the lowest, with another gap and another ranking of the magnetic orders.", "The ground state's moments on neptunium are the spins alone, without the orbital moments that spin–orbit coupling brings. The real moments on neptunium, and their order, may be quite different, or they may vanish.", "r²SCAN puts the filled 5f levels of neptunium too high and the empty ones too low, so the real gap may be much wider than r²SCAN's.", "r²SCAN+rVV10 can choose the wrong magnetic order, or give one to a crystal that really has none."], "caution": "Some of these results are doubtful; see the notes after them.", "values": {"electron_mass_mₑ": 19, "electron_masses_by_direction_mₑ": {"at 6° from a": 15, "along b": 16, "at 6° from the normal to the ab plane": 40}, "electron_density_of_states_mass_mₑ": 12, "effective_density_of_conduction_states_at_300_K_per_cm3": 1e+21, "distance_to_the_next_conduction_band_of_its_spin_eV": 0.01, "hole_mass_mₑ": 0.96, "hole_masses_by_direction_mₑ": {"at 8° from [10−1]": 0.54, "along b": 1.4, "at 16° from [101]": 1.8}, "hole_density_of_states_mass_mₑ": 1.5, "effective_density_of_valence_states_at_300_K_per_cm3": 4.8e+19, "distance_to_the_next_valence_band_of_its_spin_eV": 0.13}, "structure": {"cell": {"a": 6.846, "b": 11.968, "c": 7.778, "beta": 106.5}, "sites": [["Tl", "2a", 0, 0, 0], ["Tl", "4g", 0, 0.3423, 0], ["Ag", "2d", 0, 0.5, 0.5], ["Np", "4h", 0, 0.1672, 0.5], ["S", "4i", 0.2195, 0, 0.6931], ["S", "8j", 0.2461, 0.3217, 0.7088]], "relaxed_in": "r²SCAN+rVV10", "starting_structure": "a calculated one from the Alexandria database"}, "ground_state": {"method": "r²SCAN+rVV10", "program": "dft", "energy_above_hull_meV_per_atom": 25, "magnetic_order": "antiferromagnetic"}, "notes_on_the_results": {"notes": ["The gap of these bands, 0.86 eV, is well under HSE06's, 1.76, so their edges may be other states than the real ones, or have other shapes.", "The magnetic cell is twice as large as the crystal's primitive cell. That folds the bands, so the next band can be the same one, brought from another wavevector."]}, "run_times": {"this_property": ["r²SCAN+rVV10 single point with band energies, 6 runs (24 atoms, 80 k-points, spin-polarised): from 13 min (bands at 1 k-point) to 28 min (bands at 250 k-points) on 16 vCPUs (Intel Xeon), summing to 2.0 h.", "BoltzTraP2, band interpolation and Boltzmann transport (24 atoms, 20 bands, 550 irreducible k-points): 6 s on 4 vCPUs (Intel Xeon).", "Together these used 32 vCPU-hours."]}}